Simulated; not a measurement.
{"formula": "Sn3Te2Se", "space_group": "Immm", "property": "plasma frequency and Fermi velocity", "method": {"name": "r²SCAN+rVV10", "program": "The DFT code and BoltzTraP2 26.3.1", "known_error": "In our tests on 28 metals, its plasma frequencies missed the measured ones by 13% in the median and were mostly too high, most of all in the magnets Fe and FeSn, at 1.7 and 2.6 times the measured."}, "notes": ["The remaining notes are on the crystal's structure and ground state.", "The ground state's two gaps alone don't show whether spin–orbit coupling has inverted the bands."], "caution": "Some of these results are doubtful; see the notes after them.", "values": {"plasma_frequency_eV": null, "rms_fermi_velocity_1e5_m_per_s": null, "resistivity_times_mean_free_path_1e-16_ohm_m2": null}, "structure": {"cell": {"a": 4.396, "b": 6.24, "c": 13.161}, "sites": [["Sn", "2a", 0, 0, 0], ["Sn", "4i", 0, 0, 0.3438], ["Te", "4j", 0.5, 0, 0.1712], ["Se", "2d", 0.5, 0, 0.5]], "relaxed_in": "r²SCAN+rVV10", "starting_structure": "a calculated one from the Alexandria database"}, "ground_state": {"method": "r²SCAN+rVV10", "program": "dft", "energy_above_hull_meV_per_atom": 29, "magnetic_order": "none"}, "notes_on_the_results": {"notes": ["The sums over the Fermi surface are at 300 K, without spin–orbit coupling. The plasma frequency is Drude's, unscreened. All electrons are taken to have one mean free path λ, which isn't calculated. Correlations that make electrons heavier are left out. The figures below failed a check, so they are only a guide, and aren't given as values.", "The plasma frequency is 0.38 eV along c, 0.37 along b and 0.36 along a, with a root mean square of 0.37. The root-mean-square velocity is 4.31 × 10⁵ m/s. On their own k-mesh, these sums have 0.009 states per eV and atom at the Fermi level.", "The resistivity times λ is 1600 × 10⁻¹⁶ Ω m² along c, 1700 along a and 1700 along b, with a harmonic mean of 1700. A product of over 999 isn't given as a value, since it is only rough, and the k-mesh's noise can make it far too low.", "With under 0.02 states per eV and atom at the Fermi level the sums are unsure, since the k-meshes may miss or misjudge such small pockets of carriers. The valence and conduction bands overlap by next to nothing, if at all, so the number of carriers depends strongly on the temperature.", "These figures aren't settled: between the two densest k-meshes that were used, the lowest, the middle and the highest plasma frequency differ by 0.02, 0.03 and 0.02 eV, and their root mean square by 7%.", "These figures fail our check of the slopes at some points, where the interpolated ones are about 8% too shallow.", "The remaining notes are on the crystal's structure and ground state.", "Another structure of this formula, one from the Materials Project in space group P-3m1, lies 9 meV per atom below the crystal.", "The ground state's bands, in r²SCAN+rVV10, touch or overlap only slightly, and that functional can close a real gap."]}, "run_times": {"this_property": ["r²SCAN+rVV10 single point with band energies (6 atoms, 135 k-points, bands at 77 k-points): 12 s on 4 vCPUs (Intel Xeon).", "r²SCAN+rVV10 single point with band energies, 14 runs (6 atoms, 135 k-points): from 5 s (bands at 192 k-points) to 33 s (bands at 2,693 k-points) on 16 vCPUs, summing to 4.2 min.", "BoltzTraP2, band interpolation and Boltzmann transport, 4 runs (6 atoms, 2 bands): from 3 s (77 irreducible k-points) to 15 s (1,331 irreducible k-points) on 4 vCPUs, summing to 24 s.", "BoltzTraP2, band interpolation and Boltzmann transport, 2 runs (6 atoms, 2 bands): 48 s (4,063 irreducible k-points) and 8.2 min (10,774 irreducible k-points) on 32 vCPUs (AMD EPYC).", "Together these used 5.9 vCPU-hours."]}}